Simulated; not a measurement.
{"material": "amorphous Dy₀.₇Ga₀.₃O₀.₉₁N₀.₃₉ on GaN", "family": "amorphous insulators on GaN and silicon carbide", "design": {"channel": "GaN", "host": "Dy", "guest": "Ga", "share": 0.3, "nitrogen": 0.3}, "what": "one periodic stack of amorphous Dy₀.₇Ga₀.₃O₀.₉₁N₀.₃₉ and GaN(0001), with two interfaces", "formula": "Dy35Ga135H18N142O51", "method": "Quenched from the melt with the learned potential PET-MAD, and partly relaxed in r²SCAN (our DFT code) with the channel's inner planes held. The barriers use this stack's line-up, HSE06 edges for the channel, and dielectric-dependent PBE0 edges for the vibrating glass. The channel is two mirrored halves, whose backs are capped with hydrogen and face each other across a gap.", "check_against_measurements": {"summary": "Barriers for holes were compared with 18 photoemission values from three groups, mostly of simple oxides on GaN. A change of insulator within one group's values was 0.63 eV off, against 1.03 eV for predicting no change, but among the metal oxides alone it was hardly better than predicting no change. Barriers for electrons failed the same check (1.6 eV off, no better than no change), and oxynitrides, the interface's own dipole and the other properties are unchecked.", "properties": {"barrier for holes": {"bar": "missed, with an error in a change of 0.63 eV, where 0.5 was allowed and predicting no change gives 1.03", "least_change_taken_as_resolved": "0.65 eV"}}, "failed": {"barrier for electrons": "an error in a change of 1.63 eV, against a bar of 0.50 and 1.60 for predicting no change"}}, "known_limit": "Against 12 measured cases on GaN and SiC, ten of this method's conduction edges were within about 0.8 eV, as often high as low. MgO's was about 3 eV too low, and that of an oxide of Al and Ti 1.5 eV too high. So a change in the barrier for electrons between insulators was no better than predicting none. Where our DFT code holds a lanthanide's 4f shell in the core, it uses pslibrary's PAW files with an added f projector. That projector was set by agreement with VASP, so a repeat in VASP isn't wholly independent.", "caveats": ["The learned potential treated Dy as Y. DFT has Dy with its 4f shell in the core, so the edges leave out any 4f levels.", "By our own rule, a cell is partly crystallised if its cations' strongest Bragg peak is over half a perfect crystal's. Glassy ones have 0.15 to 0.4 of it, and some lie between.", "The hybrid's gaps of these glasses can miss those of real films by about 2 eV either way. Silica's is 9.9 eV against a measured 8.9 (Afanas'ev and Stesmans, 2000), and MgO's barriers on GaN are 2.3 eV for holes and 0.1 for electrons, against a measured 1.2 and 2.8 (Supardan and colleagues, 2019)."], "quench_ps": 13.8, "partly_crystallised": false, "strongest_bragg_peak_of_the_cations": 0.237, "barriers_ev": {"electrons": 1.075, "holes": -0.365}, "r2scan_gap_at_one_k_point_ev": 0.011, "largest_force_left_ev_angstrom": 0.135, "structure_from_learned_potential": {"lattice_angstrom": [[9.567, 5.524, 0.0], [-9.567, 5.524, 0.0], [0.0, 0.0, 48.546]], "sites_fractional": [["Ga", 0.9974, 0.5155, 0.5795], ["Ga", 0.1764, 0.8432, 0.5781], ["Ga", 0.0006, 0.0075, 0.5814], ["Ga", 0.1638, 0.3458, 0.5801], ["Ga", 0.3323, 0.6724, 0.5787], ["Ga", 0.3334, 0.1724, 0.5706], ["Ga", 0.5025, 0.5051, 0.574], ["Ga", 0.6699, 0.8378, 0.5787], ["Ga", 0.5143, 0.0119, 0.572], ["Ga", 0.6669, 0.3362, 0.58], ["Ga", 0.8344, 0.6747, 0.5757], ["Ga", 0.8285, 0.1672, 0.5781], ["N", 0.1706, 0.6751, 0.5648], ["N", 0.3424, 0.0086, 0.5636], ["N", 0.1659, 0.1749, 0.5664], ["N", 0.333, 0.5067, 0.5649], ["N", 0.5019, 0.8375, 0.5659], ["N", 0.5019, 0.3368, 0.564], ["N", 0.6673, 0.6736, 0.5634], ["N", 0.8369, 0.0012, 0.5645], ["N", 0.6706, 0.1791, 0.5624], ["N", 0.8282, 0.5042, 0.5642], ["N", 0.0075, 0.8436, 0.5663], ["N", 0.9961, 0.3413, 0.5665], ["Ga", 0.1666, 0.6668, 0.5246], ["Ga", 0.3334, 0.9993, 0.5228], ["Ga", 0.1635, 0.1672, 0.5244], ["Ga", 0.332, 0.5004, 0.5244], ["Ga", 0.5003, 0.8321, 0.5241], ["Ga", 0.5029, 0.3349, 0.5233], ["Ga", 0.6677, 0.6684, 0.5236], ["Ga", 0.834, 0.9999, 0.5247], ["Ga", 0.6689, 0.1698, 0.523], ["Ga", 0.8329, 0.4999, 0.5245], ["Ga", 0.0011, 0.8354, 0.525], ["Ga", 0.999, 0.3347, 0.5255], ["N", 0.0, 0.5, 0.5113], ["N", 0.1667, 0.8333, 0.5113], ["N", 0.0, 0.0, 0.5113], ["N", 0.1667, 0.3333, 0.5113], ["N", 0.3333, 0.6667, 0.5113], ["N", 0.3333, 0.1667, 0.5113], ["N", 0.5, 0.5, 0.5113], ["N", 0.6667, 0.8333, 0.5113], ["N", 0.5, 0.0, 0.5113], ["N", 0.6667, 0.3333, 0.5113], ["N", 0.8333, 0.6667, 0.5113], ["N", 0.8333, 0.1667, 0.5113], ["Ga", 0.0, 0.5, 0.471], ["Ga", 0.1667, 0.8333, 0.471], ["Ga", 0.0, 0.0, 0.471], ["Ga", 0.1667, 0.3333, 0.471], ["Ga", 0.3333, 0.6667, 0.471], ["Ga", 0.3333, 0.1667, 0.471], ["Ga", 0.5, 0.5, 0.471], ["Ga", 0.6667, 0.8333, 0.471], ["Ga", 0.5, 0.0, 0.471], ["Ga", 0.6667, 0.3333, 0.471], ["Ga", 0.8333, 0.6667, 0.471], ["Ga", 0.8333, 0.1667, 0.471], ["N", 0.1667, 0.6667, 0.4578], ["N", 0.3333, 1.0, 0.4578], ["N", 0.1667, 0.1667, 0.4578], ["N", 0.3333, 0.5, 0.4578], ["N", 0.5, 0.8333, 0.4578], ["N", 0.5, 0.3333, 0.4578], ["N", 0.6667, 0.6667, 0.4578], ["N", 0.8333, 1.0, 0.4578], ["N", 0.6667, 0.1667, 0.4578], ["N", 0.8333, 0.5, 0.4578], ["N", 0.0, 0.8333, 0.4578], ["N", 1.0, 0.3333, 0.4578], ["Ga", 0.1667, 0.6667, 0.4175], ["Ga", 0.3333, 1.0, 0.4175], ["Ga", 0.1667, 0.1667, 0.4175], ["Ga", 0.3333, 0.5, 0.4175], ["Ga", 0.5, 0.8333, 0.4175], ["Ga", 0.5, 0.3333, 0.4175], ["Ga", 0.6667, 0.6667, 0.4175], ["Ga", 0.8333, 1.0, 0.4175], ["Ga", 0.6667, 0.1667, 0.4175], ["Ga", 0.8333, 0.5, 0.4175], ["Ga", 0.0, 0.8333, 0.4175], ["Ga", 1.0, 0.3333, 0.4175], ["N", 0.0, 0.5, 0.4043], ["N", 0.1667, 0.8333, 0.4043], ["N", 0.0, 0.0, 0.4043], ["N", 0.1667, 0.3333, 0.4043], ["N", 0.3333, 0.6667, 0.4043], ["N", 0.3333, 0.1667, 0.4043], ["N", 0.5, 0.5, 0.4043], ["N", 0.6667, 0.8333, 0.4043], ["N", 0.5, 0.0, 0.4043], ["N", 0.6667, 0.3333, 0.4043], ["N", 0.8333, 0.6667, 0.4043], ["N", 0.8333, 0.1667, 0.4043], ["Ga", 0.0, 0.5, 0.364], ["Ga", 0.1667, 0.8333, 0.364], ["Ga", 0.0, 0.0, 0.364], ["Ga", 0.1667, 0.3333, 0.364], ["Ga", 0.3333, 0.6667, 0.364], ["Ga", 0.3333, 0.1667, 0.364], ["Ga", 0.5, 0.5, 0.364], ["Ga", 0.6667, 0.8333, 0.364], ["Ga", 0.5, 0.0, 0.364], ["Ga", 0.6667, 0.3333, 0.364], ["Ga", 0.8333, 0.6667, 0.364], ["Ga", 0.8333, 0.1667, 0.364], ["N", 0.1667, 0.6667, 0.3508], ["N", 0.3333, 1.0, 0.3508], ["N", 0.1667, 0.1667, 0.3508], ["N", 0.3333, 0.5, 0.3508], ["N", 0.5, 0.8333, 0.3508], ["N", 0.5, 0.3333, 0.3508], ["N", 0.6667, 0.6667, 0.3508], ["N", 0.8333, 1.0, 0.3508], ["N", 0.6667, 0.1667, 0.3508], ["N", 0.8333, 0.5, 0.3508], ["N", 0.0, 0.8333, 0.3508], ["N", 1.0, 0.3333, 0.3508], ["H", 0.3333, 1.0, 0.3298], ["H", 0.1667, 0.1667, 0.3298], ["H", 0.3333, 0.5, 0.3298], ["H", 0.5, 0.8333, 0.3298], ["H", 0.6667, 0.6667, 0.3298], ["H", 0.6667, 0.1667, 0.3298], ["H", 0.8333, 0.5, 0.3298], ["H", 0.0, 0.8333, 0.3298], ["H", 1.0, 0.3333, 0.3298], ["Ga", 0.9927, 0.4983, 0.0009], ["Ga", 0.1689, 0.8338, 0.9984], ["Ga", 0.0017, 0.0002, 0.9971], ["Ga", 0.1616, 0.332, 0.9966], ["Ga", 0.3282, 0.6645, 0.9989], ["Ga", 0.3328, 0.1716, 0.9989], ["Ga", 0.4981, 0.4993, 0.0079], ["Ga", 0.6621, 0.8348, 0.9971], ["Ga", 0.498, 0.9992, 0.0083], ["Ga", 0.6624, 0.3267, 0.9989], ["Ga", 0.8307, 0.6615, 0.999], ["Ga", 0.8342, 0.1659, 0.0078], ["N", 0.1642, 0.6653, 0.0127], ["N", 0.333, 0.0044, 0.0131], ["N", 0.164, 0.1681, 0.0117], ["N", 0.328, 0.4973, 0.0123], ["N", 0.4957, 0.8297, 0.013], ["N", 0.4995, 0.3323, 0.0137], ["N", 0.6658, 0.6701, 0.0123], ["N", 0.8321, 0.996, 0.0121], ["N", 0.6665, 0.1644, 0.015], ["N", 0.8251, 0.495, 0.0136], ["N", 0.9986, 0.8323, 0.0113], ["N", 0.0007, 0.3338, 0.0135], ["Ga", 0.1664, 0.6672, 0.0533], ["Ga", 0.3306, 0.0003, 0.0543], ["Ga", 0.1659, 0.1669, 0.0526], ["Ga", 0.3303, 0.4993, 0.054], ["Ga", 0.4996, 0.8305, 0.0543], ["Ga", 0.4999, 0.3311, 0.0545], ["Ga", 0.6691, 0.6689, 0.054], ["Ga", 0.8338, 0.9974, 0.0538], ["Ga", 0.6671, 0.1683, 0.0558], ["Ga", 0.8324, 0.4998, 0.0536], ["Ga", 0.0001, 0.8334, 0.0526], ["Ga", 0.0026, 0.3357, 0.0544], ["N", 0.0, 0.5, 0.0667], ["N", 0.1667, 0.8333, 0.0667], ["N", 0.0, 0.0, 0.0667], ["N", 0.1667, 0.3333, 0.0667], ["N", 0.3333, 0.6667, 0.0667], ["N", 0.3333, 0.1667, 0.0667], ["N", 0.5, 0.5, 0.0667], ["N", 0.6667, 0.8333, 0.0667], ["N", 0.5, 0.0, 0.0667], ["N", 0.6667, 0.3333, 0.0667], ["N", 0.8333, 0.6667, 0.0667], ["N", 0.8333, 0.1667, 0.0667], ["Ga", 0.0, 0.5, 0.107], ["Ga", 0.1667, 0.8333, 0.107], ["Ga", 0.0, 0.0, 0.107], ["Ga", 0.1667, 0.3333, 0.107], ["Ga", 0.3333, 0.6667, 0.107], ["Ga", 0.3333, 0.1667, 0.107], ["Ga", 0.5, 0.5, 0.107], ["Ga", 0.6667, 0.8333, 0.107], ["Ga", 0.5, 0.0, 0.107], ["Ga", 0.6667, 0.3333, 0.107], ["Ga", 0.8333, 0.6667, 0.107], ["Ga", 0.8333, 0.1667, 0.107], ["N", 0.1667, 0.6667, 0.1202], ["N", 0.3333, 1.0, 0.1202], ["N", 0.1667, 0.1667, 0.1202], ["N", 0.3333, 0.5, 0.1202], ["N", 0.5, 0.8333, 0.1202], ["N", 0.5, 0.3333, 0.1202], ["N", 0.6667, 0.6667, 0.1202], ["N", 0.8333, 1.0, 0.1202], ["N", 0.6667, 0.1667, 0.1202], ["N", 0.8333, 0.5, 0.1202], ["N", 0.0, 0.8333, 0.1202], ["N", 1.0, 0.3333, 0.1202], ["Ga", 0.1667, 0.6667, 0.1605], ["Ga", 0.3333, 1.0, 0.1605], ["Ga", 0.1667, 0.1667, 0.1605], ["Ga", 0.3333, 0.5, 0.1605], ["Ga", 0.5, 0.8333, 0.1605], ["Ga", 0.5, 0.3333, 0.1605], ["Ga", 0.6667, 0.6667, 0.1605], ["Ga", 0.8333, 1.0, 0.1605], ["Ga", 0.6667, 0.1667, 0.1605], ["Ga", 0.8333, 0.5, 0.1605], ["Ga", 0.0, 0.8333, 0.1605], ["Ga", 1.0, 0.3333, 0.1605], ["N", 0.0, 0.5, 0.1737], ["N", 0.1667, 0.8333, 0.1737], ["N", 0.0, 0.0, 0.1737], ["N", 0.1667, 0.3333, 0.1737], ["N", 0.3333, 0.6667, 0.1737], ["N", 0.3333, 0.1667, 0.1737], ["N", 0.5, 0.5, 0.1737], ["N", 0.6667, 0.8333, 0.1737], ["N", 0.5, 0.0, 0.1737], ["N", 0.6667, 0.3333, 0.1737], ["N", 0.8333, 0.6667, 0.1737], ["N", 0.8333, 0.1667, 0.1737], ["Ga", 0.0, 0.5, 0.214], ["Ga", 0.1667, 0.8333, 0.214], ["Ga", 0.0, 0.0, 0.214], ["Ga", 0.1667, 0.3333, 0.214], ["Ga", 0.3333, 0.6667, 0.214], ["Ga", 0.3333, 0.1667, 0.214], ["Ga", 0.5, 0.5, 0.214], ["Ga", 0.6667, 0.8333, 0.214], ["Ga", 0.5, 0.0, 0.214], ["Ga", 0.6667, 0.3333, 0.214], ["Ga", 0.8333, 0.6667, 0.214], ["Ga", 0.8333, 0.1667, 0.214], ["N", 0.1667, 0.6667, 0.2272], ["N", 0.3333, 1.0, 0.2272], ["N", 0.1667, 0.1667, 0.2272], ["N", 0.3333, 0.5, 0.2272], ["N", 0.5, 0.8333, 0.2272], ["N", 0.5, 0.3333, 0.2272], ["N", 0.6667, 0.6667, 0.2272], ["N", 0.8333, 1.0, 0.2272], ["N", 0.6667, 0.1667, 0.2272], ["N", 0.8333, 0.5, 0.2272], ["N", 0.0, 0.8333, 0.2272], ["N", 1.0, 0.3333, 0.2272], ["H", 0.3333, 1.0, 0.2482], ["H", 0.1667, 0.1667, 0.2482], ["H", 0.3333, 0.5, 0.2482], ["H", 0.5, 0.8333, 0.2482], ["H", 0.6667, 0.6667, 0.2482], ["H", 0.6667, 0.1667, 0.2482], ["H", 0.8333, 0.5, 0.2482], ["H", 0.0, 0.8333, 0.2482], ["H", 1.0, 0.3333, 0.2482], ["O", 0.8157, 0.7947, 0.9129], ["Dy", 0.5994, 0.5726, 0.8052], ["N", 0.1788, 0.0067, 0.9133], ["Dy", 0.706, 0.585, 0.7041], ["N", 0.6496, 0.8372, 0.9585], ["O", 0.1146, 0.2949, 0.7882], ["N", 0.0186, 0.5047, 0.8244], ["O", 0.3331, 0.6714, 0.6184], ["O", 0.3423, 0.19, 0.9614], ["Ga", 0.38, 0.7062, 0.8067], ["Dy", 0.5204, 0.0604, 0.7071], ["O", 0.5295, 0.9781, 0.8546], ["N", 0.6683, 0.5797, 0.7499], ["N", 0.763, 0.0131, 0.6678], ["O", 0.2238, 0.0964, 0.7711], ["O", 0.2273, 0.9023, 0.6145], ["Ga", 0.3015, 0.4419, 0.7732], ["O", 0.7227, 0.7912, 0.7056], ["O", 0.9066, 0.3885, 0.6661], ["O", 0.5009, 0.3788, 0.7], ["Ga", 0.3724, 0.9691, 0.8379], ["Dy", 0.2713, 0.9266, 0.7634], ["Dy", 0.2053, 0.2049, 0.9333], ["O", 0.6366, 0.2711, 0.9634], ["Dy", 0.1341, 0.5148, 0.9363], ["O", 0.7706, 0.5279, 0.8034], ["Ga", 0.4817, 0.7829, 0.9398], ["Dy", 0.7878, 0.3442, 0.8188], ["Dy", 0.6419, 0.6328, 0.9357], ["Dy", 0.9798, 0.5045, 0.877], ["Ga", 0.1286, 0.1997, 0.6376], ["N", 0.4506, 0.8376, 0.6832], ["Dy", 0.2449, 0.1892, 0.8123], ["Ga", 0.8059, 0.9858, 0.6307], ["Dy", 0.1012, 0.5228, 0.6459], ["O", 0.9293, 0.4046, 0.7625], ["Dy", 0.0769, 0.1543, 0.7551], ["N", 0.8029, 0.906, 0.8355], ["O", 0.2798, 0.3494, 0.7366], ["N", 0.2614, 0.5834, 0.7785], ["O", 0.5176, 0.7018, 0.9079], ["O", 0.0767, 0.9459, 0.8201], ["Ga", 0.6456, 0.6444, 0.6342], ["Dy", 0.0981, 0.7417, 0.8187], ["O", 0.5282, 0.1744, 0.9025], ["O", 0.9694, 0.479, 0.9641], ["O", 0.4606, 0.5585, 0.6607], ["Ga", 0.2761, 0.7152, 0.6962], ["Dy", 0.7714, 0.1558, 0.7529], ["N", 0.1701, 0.3725, 0.6195], ["O", 0.6791, 0.1505, 0.7917], ["O", 0.306, 0.2463, 0.649], ["N", 0.4155, 0.3828, 0.7899], ["N", 0.2111, 0.8353, 0.8591], ["Dy", 0.3783, 0.042, 0.9348], ["Dy", 0.0183, 0.8056, 0.9346], ["O", 0.1974, 0.8552, 0.9614], ["Dy", 0.7896, 0.4264, 0.936], ["O", 0.8166, 0.1758, 0.8404], ["O", 0.0908, 0.2251, 0.6745], ["O", 0.2254, 0.8188, 0.7213], ["Dy", 0.6996, 0.1584, 0.8819], ["Dy", 0.3743, 0.8778, 0.6431], ["Ga", 0.0682, 0.7656, 0.6979], ["O", 0.8176, 0.684, 0.6144], ["Ga", 0.9084, 0.087, 0.8562], ["Dy", 0.9341, 0.032, 0.6924], ["O", 0.5649, 0.7612, 0.7915], ["Dy", 0.2705, 0.4315, 0.8655], ["N", 0.1642, 0.7427, 0.6659], ["Dy", 0.9511, 0.3969, 0.7101], ["Dy", 0.5139, 0.3192, 0.654], ["O", 0.9946, 0.6197, 0.9142], ["Dy", 0.4647, 0.3218, 0.7475], ["Dy", 0.6812, 0.782, 0.8742], ["O", 0.6601, 0.8062, 0.6184], ["O", 0.1869, 0.5204, 0.6946], ["Ga", 0.356, 0.5126, 0.6284], ["N", 0.9952, 0.0175, 0.6221], ["N", 0.5039, 0.578, 0.8472], ["O", 0.3651, 0.14, 0.8432], ["O", 0.0577, 0.7624, 0.7748], ["N", 0.9975, 0.5862, 0.6157], ["N", 0.6674, 0.3341, 0.6191], ["N", 0.1872, 0.536, 0.8905], ["Dy", 0.6471, 0.9757, 0.8173], ["O", 0.0043, 0.0112, 0.9586], ["O", 0.5098, 0.1131, 0.6623], ["Dy", 0.8313, 0.9826, 0.932], ["O", 0.8729, 0.3326, 0.9067], ["O", 0.7263, 0.2468, 0.7157], ["O", 0.4232, 0.8819, 0.9197], ["O", 0.0059, 0.8763, 0.6822], ["O", 0.4447, 0.115, 0.7417], ["O", 0.633, 0.9581, 0.7293], ["Dy", 0.8719, 0.5812, 0.7628], ["Dy", 0.7339, 0.1981, 0.6486], ["N", 0.8689, 0.9765, 0.7713], ["N", 0.3496, 0.8689, 0.8037], ["Ga", 0.9156, 0.9319, 0.8056], ["O", 0.1065, 0.1872, 0.8505], ["O", 0.1493, 0.3406, 0.9584], ["N", 0.7449, 0.0941, 0.6117], ["O", 0.6534, 0.4834, 0.9109], ["O", 0.9189, 0.5999, 0.7137], ["O", 0.9535, 0.1921, 0.7245], ["Ga", 0.0768, 0.4592, 0.7914], ["Dy", 0.3524, 0.7624, 0.8802], ["O", 0.3235, 0.3173, 0.8952], ["Dy", 0.1658, 0.0099, 0.8691], ["Dy", 0.2985, 0.3904, 0.6908], ["Dy", 0.0352, 0.8191, 0.6373], ["O", 0.7151, 0.5528, 0.6577], ["O", 0.5048, 0.5014, 0.6123], ["Ga", 0.8128, 0.5103, 0.6278], ["Ga", 0.6263, 0.8736, 0.691], ["Dy", 0.6762, 0.7985, 0.7519], ["N", 0.8023, 0.0231, 0.8893], ["Dy", 0.5267, 0.3368, 0.8801], ["N", 0.4294, 0.663, 0.8455], ["O", 0.3291, 0.6535, 0.9605], ["O", 0.8138, 0.6401, 0.9611], ["O", 0.7236, 0.3582, 0.8599]]}, "structure_after_r2scan": {"lattice_angstrom": [[9.567, 5.524, 0.0], [-9.567, 5.524, 0.0], [0.0, 0.0, 48.546]], "sites_fractional": [["Ga", 0.9978, 0.5113, 0.58], ["Ga", 0.1762, 0.8401, 0.5784], ["Ga", 0.0011, 0.002, 0.5821], ["Ga", 0.1645, 0.3417, 0.5807], ["Ga", 0.3344, 0.6698, 0.5791], ["Ga", 0.3333, 0.1673, 0.5712], ["Ga", 0.5027, 0.5003, 0.5742], ["Ga", 0.6683, 0.8315, 0.5788], ["Ga", 0.5094, 0.0055, 0.5798], ["Ga", 0.6666, 0.3274, 0.5803], ["Ga", 0.8337, 0.6695, 0.5761], ["Ga", 0.8331, 0.1654, 0.5782], ["N", 0.1709, 0.6716, 0.5652], ["N", 0.3396, 0.0041, 0.5638], ["N", 0.1655, 0.171, 0.5666], ["N", 0.3334, 0.5026, 0.565], ["N", 0.5027, 0.8336, 0.5659], ["N", 0.5023, 0.3323, 0.5642], ["N", 0.6677, 0.6688, 0.5634], ["N", 0.8363, 0.996, 0.565], ["N", 0.6686, 0.1682, 0.5639], ["N", 0.8282, 0.4996, 0.5645], ["N", 0.0059, 0.8383, 0.5662], ["N", 0.9998, 0.3405, 0.5661], ["Ga", 0.1668, 0.6666, 0.525], ["Ga", 0.3346, 0.9988, 0.5237], ["Ga", 0.1637, 0.167, 0.5248], ["Ga", 0.3319, 0.5004, 0.5247], ["Ga", 0.5006, 0.8335, 0.5251], ["Ga", 0.5027, 0.3341, 0.5236], ["Ga", 0.6677, 0.6684, 0.5238], ["Ga", 0.8337, 0.9992, 0.5251], ["Ga", 0.6668, 0.1669, 0.5246], ["Ga", 0.8327, 0.4991, 0.5248], ["Ga", 0.0013, 0.835, 0.5253], ["Ga", 0.9994, 0.3347, 0.5256], ["N", 0.0, 0.5, 0.5113], ["N", 0.1667, 0.8333, 0.5113], ["N", 0.0, 0.0, 0.5113], ["N", 0.1667, 0.3333, 0.5113], ["N", 0.3333, 0.6667, 0.5113], ["N", 0.3333, 0.1667, 0.5113], ["N", 0.5, 0.5, 0.5113], ["N", 0.6667, 0.8333, 0.5113], ["N", 0.5, 0.0, 0.5113], ["N", 0.6667, 0.3333, 0.5113], ["N", 0.8333, 0.6667, 0.5113], ["N", 0.8333, 0.1667, 0.5113], ["Ga", 0.0, 0.5, 0.471], ["Ga", 0.1667, 0.8333, 0.471], ["Ga", 0.0, 0.0, 0.471], ["Ga", 0.1667, 0.3333, 0.471], ["Ga", 0.3333, 0.6667, 0.471], ["Ga", 0.3333, 0.1667, 0.471], ["Ga", 0.5, 0.5, 0.471], ["Ga", 0.6667, 0.8333, 0.471], ["Ga", 0.5, 0.0, 0.471], ["Ga", 0.6667, 0.3333, 0.471], ["Ga", 0.8333, 0.6667, 0.471], ["Ga", 0.8333, 0.1667, 0.471], ["N", 0.1667, 0.6667, 0.4578], ["N", 0.3333, 1.0, 0.4578], ["N", 0.1667, 0.1667, 0.4578], ["N", 0.3333, 0.5, 0.4578], ["N", 0.5, 0.8333, 0.4578], ["N", 0.5, 0.3333, 0.4578], ["N", 0.6667, 0.6667, 0.4578], ["N", 0.8333, 1.0, 0.4578], ["N", 0.6667, 0.1667, 0.4578], ["N", 0.8333, 0.5, 0.4578], ["N", 0.0, 0.8333, 0.4578], ["N", 1.0, 0.3333, 0.4578], ["Ga", 0.1667, 0.6667, 0.4175], ["Ga", 0.3333, 1.0, 0.4175], ["Ga", 0.1667, 0.1667, 0.4175], ["Ga", 0.3333, 0.5, 0.4175], ["Ga", 0.5, 0.8333, 0.4175], ["Ga", 0.5, 0.3333, 0.4175], ["Ga", 0.6667, 0.6667, 0.4175], ["Ga", 0.8333, 1.0, 0.4175], ["Ga", 0.6667, 0.1667, 0.4175], ["Ga", 0.8333, 0.5, 0.4175], ["Ga", 0.0, 0.8333, 0.4175], ["Ga", 1.0, 0.3333, 0.4175], ["N", 0.0, 0.5, 0.4043], ["N", 0.1667, 0.8333, 0.4043], ["N", 0.0, 0.0, 0.4043], ["N", 0.1667, 0.3333, 0.4043], ["N", 0.3333, 0.6667, 0.4043], ["N", 0.3333, 0.1667, 0.4043], ["N", 0.5, 0.5, 0.4043], ["N", 0.6667, 0.8333, 0.4043], ["N", 0.5, 0.0, 0.4043], ["N", 0.6667, 0.3333, 0.4043], ["N", 0.8333, 0.6667, 0.4043], ["N", 0.8333, 0.1667, 0.4043], ["Ga", 0.0, 0.5, 0.364], ["Ga", 0.1667, 0.8333, 0.364], ["Ga", 0.0, 0.0, 0.364], ["Ga", 0.1667, 0.3333, 0.364], ["Ga", 0.3333, 0.6667, 0.364], ["Ga", 0.3333, 0.1667, 0.364], ["Ga", 0.5, 0.5, 0.364], ["Ga", 0.6667, 0.8333, 0.364], ["Ga", 0.5, 0.0, 0.364], ["Ga", 0.6667, 0.3333, 0.364], ["Ga", 0.8333, 0.6667, 0.364], ["Ga", 0.8333, 0.1667, 0.364], ["N", 0.1667, 0.6667, 0.3508], ["N", 0.3333, 1.0, 0.3508], ["N", 0.1667, 0.1667, 0.3508], ["N", 0.3333, 0.5, 0.3508], ["N", 0.5, 0.8333, 0.3508], ["N", 0.5, 0.3333, 0.3508], ["N", 0.6667, 0.6667, 0.3508], ["N", 0.8333, 1.0, 0.3508], ["N", 0.6667, 0.1667, 0.3508], ["N", 0.8333, 0.5, 0.3508], ["N", 0.0, 0.8333, 0.3508], ["N", 1.0, 0.3333, 0.3508], ["H", 0.3333, 1.0, 0.3298], ["H", 0.1667, 0.1667, 0.3298], ["H", 0.3333, 0.5, 0.3298], ["H", 0.5, 0.8333, 0.3298], ["H", 0.6667, 0.6667, 0.3298], ["H", 0.6667, 0.1667, 0.3298], ["H", 0.8333, 0.5, 0.3298], ["H", 0.0, 0.8333, 0.3298], ["H", 1.0, 0.3333, 0.3298], ["Ga", 0.9928, 0.4969, 0.0004], ["Ga", 0.1689, 0.8316, 0.9983], ["Ga", 0.0031, 0.9995, 0.9973], ["Ga", 0.1648, 0.3324, 0.9971], ["Ga", 0.3285, 0.6609, 0.9989], ["Ga", 0.3355, 0.1707, 0.9988], ["Ga", 0.4993, 0.4984, 0.9976], ["Ga", 0.6621, 0.8308, 0.9974], ["Ga", 0.4993, 0.9988, 0.0072], ["Ga", 0.6616, 0.3261, 0.999], ["Ga", 0.8295, 0.6603, 0.9992], ["Ga", 0.8342, 0.166, 0.0068], ["N", 0.1642, 0.6637, 0.0128], ["N", 0.3332, 0.0018, 0.0132], ["N", 0.1657, 0.1667, 0.0119], ["N", 0.3301, 0.4965, 0.0125], ["N", 0.4955, 0.829, 0.013], ["N", 0.5, 0.3325, 0.0133], ["N", 0.667, 0.6691, 0.0128], ["N", 0.8332, 0.9968, 0.0121], ["N", 0.667, 0.1631, 0.0153], ["N", 0.8265, 0.4942, 0.0137], ["N", 0.9999, 0.8315, 0.0116], ["N", 0.001, 0.3326, 0.0136], ["Ga", 0.1667, 0.6667, 0.0529], ["Ga", 0.331, 0.0005, 0.0538], ["Ga", 0.1664, 0.1671, 0.0523], ["Ga", 0.3332, 0.4989, 0.0526], ["Ga", 0.4994, 0.8304, 0.0538], ["Ga", 0.5, 0.334, 0.053], ["Ga", 0.6665, 0.666, 0.0527], ["Ga", 0.8336, 0.9971, 0.0533], ["Ga", 0.6669, 0.1682, 0.0554], ["Ga", 0.8322, 0.4997, 0.0533], ["Ga", 0.9995, 0.8328, 0.0522], ["Ga", 0.003, 0.3355, 0.0539], ["N", 0.0, 0.5, 0.0667], ["N", 0.1667, 0.8333, 0.0667], ["N", 0.0, 0.0, 0.0667], ["N", 0.1667, 0.3333, 0.0667], ["N", 0.3333, 0.6667, 0.0667], ["N", 0.3333, 0.1667, 0.0667], ["N", 0.5, 0.5, 0.0667], ["N", 0.6667, 0.8333, 0.0667], ["N", 0.5, 0.0, 0.0667], ["N", 0.6667, 0.3333, 0.0667], ["N", 0.8333, 0.6667, 0.0667], ["N", 0.8333, 0.1667, 0.0667], ["Ga", 0.0, 0.5, 0.107], ["Ga", 0.1667, 0.8333, 0.107], ["Ga", 0.0, 0.0, 0.107], ["Ga", 0.1667, 0.3333, 0.107], ["Ga", 0.3333, 0.6667, 0.107], ["Ga", 0.3333, 0.1667, 0.107], ["Ga", 0.5, 0.5, 0.107], ["Ga", 0.6667, 0.8333, 0.107], ["Ga", 0.5, 0.0, 0.107], ["Ga", 0.6667, 0.3333, 0.107], ["Ga", 0.8333, 0.6667, 0.107], ["Ga", 0.8333, 0.1667, 0.107], ["N", 0.1667, 0.6667, 0.1202], ["N", 0.3333, 1.0, 0.1202], ["N", 0.1667, 0.1667, 0.1202], ["N", 0.3333, 0.5, 0.1202], ["N", 0.5, 0.8333, 0.1202], ["N", 0.5, 0.3333, 0.1202], ["N", 0.6667, 0.6667, 0.1202], ["N", 0.8333, 1.0, 0.1202], ["N", 0.6667, 0.1667, 0.1202], ["N", 0.8333, 0.5, 0.1202], ["N", 0.0, 0.8333, 0.1202], ["N", 1.0, 0.3333, 0.1202], ["Ga", 0.1667, 0.6667, 0.1605], ["Ga", 0.3333, 1.0, 0.1605], ["Ga", 0.1667, 0.1667, 0.1605], ["Ga", 0.3333, 0.5, 0.1605], ["Ga", 0.5, 0.8333, 0.1605], ["Ga", 0.5, 0.3333, 0.1605], ["Ga", 0.6667, 0.6667, 0.1605], ["Ga", 0.8333, 1.0, 0.1605], ["Ga", 0.6667, 0.1667, 0.1605], ["Ga", 0.8333, 0.5, 0.1605], ["Ga", 0.0, 0.8333, 0.1605], ["Ga", 1.0, 0.3333, 0.1605], ["N", 0.0, 0.5, 0.1737], ["N", 0.1667, 0.8333, 0.1737], ["N", 0.0, 0.0, 0.1737], ["N", 0.1667, 0.3333, 0.1737], ["N", 0.3333, 0.6667, 0.1737], ["N", 0.3333, 0.1667, 0.1737], ["N", 0.5, 0.5, 0.1737], ["N", 0.6667, 0.8333, 0.1737], ["N", 0.5, 0.0, 0.1737], ["N", 0.6667, 0.3333, 0.1737], ["N", 0.8333, 0.6667, 0.1737], ["N", 0.8333, 0.1667, 0.1737], ["Ga", 0.0, 0.5, 0.214], ["Ga", 0.1667, 0.8333, 0.214], ["Ga", 0.0, 0.0, 0.214], ["Ga", 0.1667, 0.3333, 0.214], ["Ga", 0.3333, 0.6667, 0.214], ["Ga", 0.3333, 0.1667, 0.214], ["Ga", 0.5, 0.5, 0.214], ["Ga", 0.6667, 0.8333, 0.214], ["Ga", 0.5, 0.0, 0.214], ["Ga", 0.6667, 0.3333, 0.214], ["Ga", 0.8333, 0.6667, 0.214], ["Ga", 0.8333, 0.1667, 0.214], ["N", 0.1667, 0.6667, 0.2272], ["N", 0.3333, 1.0, 0.2272], ["N", 0.1667, 0.1667, 0.2272], ["N", 0.3333, 0.5, 0.2272], ["N", 0.5, 0.8333, 0.2272], ["N", 0.5, 0.3333, 0.2272], ["N", 0.6667, 0.6667, 0.2272], ["N", 0.8333, 1.0, 0.2272], ["N", 0.6667, 0.1667, 0.2272], ["N", 0.8333, 0.5, 0.2272], ["N", 0.0, 0.8333, 0.2272], ["N", 1.0, 0.3333, 0.2272], ["H", 0.3333, 1.0, 0.2482], ["H", 0.1667, 0.1667, 0.2482], ["H", 0.3333, 0.5, 0.2482], ["H", 0.5, 0.8333, 0.2482], ["H", 0.6667, 0.6667, 0.2482], ["H", 0.6667, 0.1667, 0.2482], ["H", 0.8333, 0.5, 0.2482], ["H", 0.0, 0.8333, 0.2482], ["H", 1.0, 0.3333, 0.2482], ["O", 0.8156, 0.7836, 0.9141], ["Dy", 0.6013, 0.5569, 0.8054], ["N", 0.1749, 0.9965, 0.9132], ["Dy", 0.7092, 0.5691, 0.705], ["N", 0.6488, 0.8362, 0.9591], ["O", 0.1174, 0.2741, 0.7891], ["N", 0.0203, 0.4878, 0.8253], ["O", 0.3335, 0.6637, 0.6187], ["O", 0.3399, 0.1753, 0.9613], ["Ga", 0.3841, 0.6892, 0.8071], ["Dy", 0.5261, 0.0477, 0.7072], ["O", 0.5293, 0.9633, 0.8549], ["N", 0.6698, 0.5658, 0.751], ["N", 0.7617, 0.9987, 0.6683], ["O", 0.2263, 0.0774, 0.7716], ["O", 0.219, 0.8889, 0.6153], ["Ga", 0.3038, 0.4219, 0.7737], ["O", 0.7136, 0.7681, 0.7056], ["O", 0.9078, 0.3777, 0.6676], ["O", 0.504, 0.3661, 0.7005], ["Ga", 0.3718, 0.9529, 0.8384], ["Dy", 0.2733, 0.9074, 0.7637], ["Dy", 0.2044, 0.196, 0.9336], ["O", 0.6458, 0.2654, 0.9642], ["Dy", 0.1369, 0.5077, 0.9363], ["O", 0.7711, 0.512, 0.8041], ["Ga", 0.4817, 0.7759, 0.9398], ["Dy", 0.7887, 0.3284, 0.8192], ["Dy", 0.6369, 0.6181, 0.9376], ["Dy", 0.9845, 0.4903, 0.877], ["Ga", 0.1299, 0.1889, 0.6382], ["N", 0.4498, 0.8266, 0.6831], ["Dy", 0.2454, 0.1703, 0.8126], ["Ga", 0.8172, 0.9819, 0.6315], ["Dy", 0.0989, 0.5084, 0.6461], ["O", 0.9307, 0.3866, 0.7637], ["Dy", 0.0784, 0.1353, 0.7557], ["N", 0.8061, 0.8911, 0.8366], ["O", 0.2826, 0.3324, 0.7368], ["N", 0.2634, 0.5624, 0.78], ["O", 0.52, 0.6916, 0.9091], ["O", 0.0773, 0.928, 0.8209], ["Ga", 0.645, 0.6378, 0.6348], ["Dy", 0.1019, 0.7251, 0.8192], ["O", 0.5326, 0.1721, 0.9034], ["O", 0.9697, 0.4732, 0.9639], ["O", 0.4641, 0.5521, 0.6609], ["Ga", 0.2757, 0.7017, 0.6956], ["Dy", 0.7726, 0.1401, 0.7534], ["N", 0.1733, 0.3636, 0.6203], ["O", 0.6812, 0.1335, 0.7925], ["O", 0.309, 0.2428, 0.6507], ["N", 0.4193, 0.3648, 0.7907], ["N", 0.2117, 0.8187, 0.86], ["Dy", 0.372, 0.0296, 0.9331], ["Dy", 0.0157, 0.7924, 0.934], ["O", 0.1952, 0.8476, 0.9615], ["Dy", 0.7909, 0.4162, 0.935], ["O", 0.8172, 0.161, 0.8414], ["O", 0.0888, 0.2073, 0.6754], ["O", 0.222, 0.7972, 0.7221], ["Dy", 0.6974, 0.1457, 0.8821], ["Dy", 0.3748, 0.8715, 0.6426], ["Ga", 0.0661, 0.7476, 0.6987], ["O", 0.8159, 0.6745, 0.6146], ["Ga", 0.9086, 0.0714, 0.8569], ["Dy", 0.9306, 0.0172, 0.6939], ["O", 0.5683, 0.747, 0.792], ["Dy", 0.2733, 0.4147, 0.866], ["N", 0.1612, 0.7279, 0.6665], ["Dy", 0.9555, 0.3829, 0.7112], ["Dy", 0.5156, 0.3064, 0.655], ["O", 0.9956, 0.6074, 0.914], ["Dy", 0.4657, 0.3041, 0.7476], ["Dy", 0.6833, 0.7649, 0.8754], ["O", 0.667, 0.8051, 0.6184], ["O", 0.19, 0.5061, 0.6945], ["Ga", 0.3577, 0.5062, 0.6289], ["N", 0.0031, 0.0049, 0.6228], ["N", 0.51, 0.5554, 0.8496], ["O", 0.3646, 0.123, 0.8439], ["O", 0.0597, 0.7451, 0.7754], ["N", 0.9936, 0.5731, 0.6167], ["N", 0.6651, 0.322, 0.6194], ["N", 0.1895, 0.5209, 0.8907], ["Dy", 0.6496, 0.9609, 0.8184], ["O", 0.0057, 0.0085, 0.9591], ["O", 0.5079, 0.1004, 0.6627], ["Dy", 0.8307, 0.9696, 0.9322], ["O", 0.8727, 0.3201, 0.9067], ["O", 0.7295, 0.2339, 0.7168], ["O", 0.4191, 0.8693, 0.9189], ["O", 0.0004, 0.8584, 0.6841], ["O", 0.4438, 0.0966, 0.7415], ["O", 0.6362, 0.944, 0.7293], ["Dy", 0.8741, 0.5636, 0.7636], ["Dy", 0.7373, 0.191, 0.6496], ["N", 0.8704, 0.957, 0.7716], ["N", 0.3488, 0.8488, 0.8047], ["Ga", 0.9152, 0.9125, 0.8061], ["O", 0.1096, 0.172, 0.8515], ["O", 0.1499, 0.3343, 0.959], ["N", 0.8015, 0.124, 0.6147], ["O", 0.6586, 0.4803, 0.9108], ["O", 0.9192, 0.5814, 0.715], ["O", 0.9565, 0.1789, 0.7256], ["Ga", 0.0783, 0.4405, 0.7925], ["Dy", 0.3567, 0.7454, 0.8799], ["O", 0.3289, 0.311, 0.8969], ["Dy", 0.1642, 0.9945, 0.8686], ["Dy", 0.2994, 0.3759, 0.6908], ["Dy", 0.0303, 0.8036, 0.6385], ["O", 0.7155, 0.5437, 0.658], ["O", 0.5063, 0.4987, 0.6122], ["Ga", 0.8086, 0.4994, 0.628], ["Ga", 0.6223, 0.8529, 0.6902], ["Dy", 0.6769, 0.7829, 0.7521], ["N", 0.7984, 0.0073, 0.8896], ["Dy", 0.5314, 0.3343, 0.8801], ["N", 0.4405, 0.6434, 0.847], ["O", 0.3266, 0.6509, 0.9608], ["O", 0.8192, 0.6383, 0.9615], ["O", 0.7234, 0.3439, 0.86]]}, "definitions": "The barrier for holes is the channel's valence edge less the insulator's, and that for electrons is the insulator's conduction edge less the channel's. By our own rule, the glass's valence edge passes over one filled level for every 20 anions, which in oxides usually puts it 0.2 to 0.7 eV under the highest, and with nitrogen can put it further. Its conduction edge passes over up to as many empty levels that are spread over fewer than ten atoms.", "run_times": ["r²SCAN and HSE06 on the channel's crystal in our DFT code (4 atoms): 11 s on 16 vCPUs (Intel Xeon).", "melt, quench and vibrations of the glass with PET-MAD, 6 runs (106 atoms): 939 to 1,050 s each on 4 vCPUs (Intel Xeon).", "r²SCAN relaxation of the glass in our DFT code, 6 runs (106 atoms): 121 to 593 s each on 16 vCPUs (AMD EPYC, Intel Xeon).", "levels of the glass in our DFT code, once with HSE06 and twice with dielectric-dependent PBE0, 6 runs (106 atoms): 275 to 539 s each on 16 vCPUs (AMD EPYC).", "melt and quench of the insulator on the channel with PET-MAD, 10 runs (291 atoms): 633 to 2,112 s each on 16 vCPUs (AMD EPYC, Intel Xeon).", "r²SCAN relaxation of the stack in our DFT code, 10 runs (381 atoms): 438 to 1,362 s each on 16 vCPUs (AMD EPYC, Intel Xeon)."]}